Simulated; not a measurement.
{"formula": "Rb5Li6B11O22", "space_group": "C2", "property": "the gap and the moments in a hybrid functional", "method": {"name": "a hybrid functional, starting from the crystal as relaxed in r²SCAN", "program": "dft", "settings": {"hybrid": "r2SCANh"}, "run_in": "r²SCANh", "as_run": ["The DFT code calculated the crystal as relaxed in r²SCAN, with no atom moved, in r²SCANh, which has 10% exact exchange at every range, with the rest of exchange and correlation from r²SCAN."], "in_general": "Bands and any moments are made self-consistent in the hybrid from the ground state's magnetic order, with atoms held and without spin–orbit coupling. The less a crystal screens, the more exact exchange it needs. In our tests against 125 nonmagnetic solids' measured gaps, HSE06 was mostly nearer where PBE0 gave under 5 eV, which averaged 0.5 too wide. PBE0 was nearer above. Beyond 6.5 eV both fell short. The DFT code gives the levels and the moments, and our own scripts find the band edges among them."}, "notes": ["The DFT code calculated the crystal as relaxed in r²SCAN, with no atom moved, in r²SCANh, which has 10% exact exchange at every range, with the rest of exchange and correlation from r²SCAN."], "values": {"band_gap_by_r²SCANh_in_eV": 5.84}, "structure": {"cell": {"a": 11.636, "b": 7.111, "c": 13.756, "beta": 106.98}, "sites": [["Rb", "2a", 0, 0, 0], ["Rb", "4c", 0.1795, 0.145, 0.7873], ["Rb", "4c", 0.2019, 0.3383, 0.4112], ["Li", "4c", 0.0805, 0.5249, 0.5946], ["Li", "4c", 0.2084, 0.3115, 0.046], ["Li", "4c", 0.2254, 0.6758, 0.7678], ["B", "2b", 0, 0.1488, 0.5], ["B", "4c", 0.0053, 0.8547, 0.4093], ["B", "4c", 0.0127, 0.7161, 0.7654], ["B", "4c", 0.0485, 0.4173, 0.164], ["B", "4c", 0.1457, 0.5602, 0.9257], ["B", "4c", 0.1572, 0.9091, 0.3162], ["O", "2b", 0, 0.3376, 0.5], ["O", "2b", 0, 0.7477, 0.5], ["O", "4c", 0.0462, 0.0453, 0.5892], ["O", "4c", 0.0517, 0.5333, 0.2454], ["O", "4c", 0.0629, 0.4119, 0.9144], ["O", "4c", 0.0633, 0.75, 0.6813], ["O", "4c", 0.07, 0.8637, 0.2253], ["O", "4c", 0.1181, 0.7105, 0.8587], ["O", "4c", 0.1305, 0.8771, 0.4067], ["O", "4c", 0.1408, 0.3125, 0.1587], ["O", "4c", 0.2362, 0.4805, 0.6831], ["O", "4c", 0.2504, 0.0558, 0.0012]], "relaxed_in": "r²SCAN", "starting_structure": "a measured one from the Crystallography Open Database"}, "notes_on_the_results": {"notes": ["Band gap (r²SCANh): 5.84 eV, indirect, from a point near k = (0, 0.67, 0) to Γ. The least direct gap is 5.98 eV, at Γ. r²SCAN's own gap is 4.99 eV, and its least direct gap is 5.13 eV. Here k is in the reciprocal axes of the conventional cell."]}, "run_times": {"this_calculation": ["r²SCANh single point with band energies (44 atoms, 15 k-points, bands at 6 k-points): 81 s on 16 vCPUs (AMD EPYC)."]}}